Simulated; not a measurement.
{"formula": "Pb0.745Ba0.255S", "space_group": "Fm-3m", "property": "random alloy", "of": {"alloy": "Pb1-xBaxS", "x": 0.255}, "method": {"name": "r²SCAN+rVV10 on a special quasirandom cell of 110 atoms, at 0 K and without the entropy of mixing; the gap is HSE06's without spin–orbit coupling, self-consistent on one k-point, plus what a dense mesh adds in the end members, and with degenerate band edges averaged", "program": "The DFT code, and icet 4.0 for the arrangement", "known_error": "In our tests on 56 compounds of Tl, Pb or Bi, HSE06 without spin–orbit coupling missed the measured gap by 0.5 eV on average, and was usually too wide; in 15 alloys, mostly of tetrahedral semiconductors, its bowing was 0.2 eV off on average."}, "notes": ["The distances are means over each shared site's 6 nearest atoms.", "The formation energy is relative to bcc Ba, fcc Pb and orthorhombic S₈.", "Our list of phases has no other structure of this formula, so none was compared."], "structure": {"cell": {"a": 6.064}, "sites": [[{"Pb": 0.745, "Ba": 0.255}, "4a", 0, 0, 0], ["S", "4b", 0.5, 0.5, 0.5]], "relaxed_in": "r²SCAN+rVV10", "starting_structure": "one between the relaxed PbS and BaS, both begun in the structure of PbS, which is a measured one from the Crystallography Open Database"}, "values": {"band_gap_eV": 1.91, "band_gap_with_spin_orbit_eV": 1.47, "gap_type": "direct", "valence_top_at": "L", "conduction_bottom_at": "L", "bowing_at_this_x_eV": 3.35, "end_members_gaps_in_this_structure_eV": {"PbS": 0.8, "BaS": 3.12}, "mixing_energy_meV_per_atom": 10.0, "interaction_parameter_eV_per_shared_site": 0.105, "formation_energy_eV_per_atom": -1.114, "density_g_per_cm3": 6.6, "volume_Å3_per_atom": 27.87, "volume_above_vegards_law_percent": 0.4, "mean_nearest_neighbour_distances_Å": {"Pb–S": 3.01, "Ba–S": 3.11}}, "ground_state": {"method": "r²SCAN+rVV10", "program": "dft", "energy_above_hull_meV_per_atom": 10}, "notes_on_the_results": {"notes": ["The gap with spin–orbit coupling is HSE06's, less the 0.44 eV that the coupling takes from r²SCAN+rVV10's gap in this cell.", "The bowing is of the gap at L, which is 0.80 eV in PbS and 7.65 in BaS.", "The structure is the supercell's average, in PbS's symmetry, and the atoms lie up to 0.18 Å from its sites. A learned potential took the relaxation's first steps, and DFT finished it."]}, "run_times": {"this_property": ["r²SCAN+rVV10 single point, 7 runs (2 atoms): from 3 s (6×6×6 k-mesh) to 11 s (440 k-points) on 4 vCPUs, summing to 43 s.", "r²SCAN+rVV10 relaxation, 5 runs (2 atoms): from 5 s (7×7×7 k-mesh, 5 steps) to 6 s (5×5×5 k-mesh, 2 steps) on 4 vCPUs, summing to 28 s.", "r²SCAN+rVV10 relaxation (110 atoms, 2×2×2 k-mesh, 6 steps): 3.8 min on 16 vCPUs (AMD EPYC).", "r²SCAN+rVV10 single point with band energies, 7 runs (2 atoms): from 3 s (432 k-points, bands at 12 k-points) to 9 s (432 k-points, bands at 97 k-points) on 4 vCPUs, summing to 41 s.", "r²SCAN+rVV10 single point with band energies (110 atoms, 1 k-point, bands at 4 k-points): 47 s on 16 vCPUs (AMD EPYC).", "r²SCAN+rVV10+SOC single point with band energies, 4 runs (2 atoms): from 3 s (6×6×6 k-mesh, bands at 7 k-points) to 9 s (55 k-points, bands at 3 k-points) on 4 vCPUs, summing to 25 s.", "r²SCAN+rVV10+SOC single point with band energies (110 atoms, 1 k-point, bands at 1 k-point): 2.9 min on 16 vCPUs (AMD EPYC).", "The learned potential PET-MAD, first guess at the structure, which DFT may not use (2 atoms): 12 s on 4 vCPUs (Intel Xeon).", "The learned potential PET-MAD, relaxations of the shaken end members, with the choice of their supercell (110 atoms): 27 s on 4 vCPUs (Intel Xeon).", "HSE06 single point with band energies, 4 runs (2 atoms, bands at 3 k-points): from 6 s (5×5×5 k-mesh) to 13 s (55 k-points) on 16 vCPUs (AMD EPYC), summing to 35 s.", "icet and the learned potential PET-MAD, search for a special quasirandom structure, and its relaxation to start DFT from (110 atoms): 55 s on 4 vCPUs (Intel Xeon).", "HSE06 single point with unfolded bands (110 atoms, 1 k-point, bands at 1 k-point): 27 min on 32 vCPUs (AMD EPYC).", "Together these used 17 vCPU-hours.", "Of these, the runs added for a random alloy's supercell (methods run: r²SCAN+rVV10, a learned potential, HSE06, r²SCAN+rVV10+SOC) used 17 vCPU-hours.", "A calculation may also rest on runs that weren't added for it.", "Its runs, timed or not, include those on its pure end members."]}}